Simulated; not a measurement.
{"formula": "DyS2", "space_group": "P4/nmm", "property": "orbital make-up of the electronic states", "method": {"name": "r²SCAN, with Löwdin's projections of the states", "program": "our DFT code", "known_error": "In our tests on 61 crystals, our DFT code and VASP agreed within 0.05 eV on a centre and 1 point on a share nine times in ten, but another choice of orbitals often changes a share by 10 to 60% of itself, and typically moves a centre by 0.1 eV, or by 0.3 for an early metal's d and 0.7 for a metal's p."}, "notes": ["Our DFT code projects the states on free atoms' orbitals, made orthogonal by Löwdin's method, and our own script averages over energy, so counts and shares are approximate.", "A shell's centre is the mean energy of the middle 80% of its filled states, over all its element's atoms, and its marks are the means around their 10% and 90% points. Its count includes its share of the bonds, so a formally empty shell has one too.", "Energies are from the Fermi level, and states are counted down to −17 eV. A shell may have gaps between its marks, so its centre is a mean and needn't be a level. Weight in a distant band can pull a mark far out, and the centre too.", "Densities of states are of both spins, and are converged to about 5%, except beside narrow peaks and in dips. Those at the Fermi level are averaged over about 0.1 eV, so beside a steep edge they take in its tail.", "The rest of the states lies in shells that aren't named, such as most elements' outer s, or in no orbital, as between the atoms. Most metals' empty p shells aren't projected on, so their neighbours' counts and shares take in part of that weight.", "The d shell of Dy is wide enough to take in part of the neighbours' states, so its weight in the filled states and at the Fermi level can be too high.", "The remaining notes are on the crystal's structure and ground state.", "A real form can lie above another if it is made at high pressure or temperature. DFT can also misrank two forms, as r²SCAN puts rutile above anatase, and hcp Co above bcc.", "Dy is calculated as trivalent, with its 4f electrons held in the core, so their moment and levels are left out. Its PAW file is pslibrary's, regenerated with an added f projector that was set by agreement with VASP."], "structure": {"origin_choice": 2, "cell": {"a": 3.855, "c": 7.919}, "sites": [["Dy", "2c", 0.25, 0.25, 0.2733], ["S", "2a", 0.75, 0.25, 0], ["S", "2c", 0.25, 0.25, 0.6321]], "relaxed_in": "r²SCAN", "starting_structure": "a calculated one from the Materials Project"}, "values": {"filled_shells": {"Dy 5d": {"electrons_per_atom": 1.9, "centre_eV": null, "lower_mark_eV": null, "upper_mark_eV": -2.2}, "S 3p": {"electrons_per_atom": 4.5, "centre_eV": -3.48, "lower_mark_eV": -5.7, "upper_mark_eV": -1.6}}, "states_at_the_fermi_level_per_eV_per_atom": 0.13, "mean_states_per_eV_per_atom_in_ranges_from_the_fermi_level": {"−1.5 to 0 eV": 0.19, "−0.3 to 0 eV": 0.14, "0 to 0.3 eV": 0.14, "0 to 1.5 eV": 0.19}, "shares_at_the_fermi_level_percent": {"S 3p": 87, "Dy 5d": 6, "the rest": 7}, "states_at_the_fermi_level_per_eV_per_atom_of_its_element": {"Dy 5d": 0.025, "S 3p": 0.17}}, "ground_state": {"method": "r²SCAN", "program": "our DFT code", "energy_above_hull_meV_per_atom": 79, "magnetic_order_without_4f_moments": "none"}, "notes_on_the_results": {"notes": ["Part of Dy 5d lies far down, among the s bands, which pull its lower mark down to −13.0 eV, and can pull its centre too, which comes out at −4.87 eV, so neither is given as a value.", "Within 1.5 eV of the Fermi level the density of states, per eV and atom and averaged over about 0.1 eV, is highest (0.42) at the lower end of that range. Within 1.5 eV of the Fermi level it is lowest (0.13) at the Fermi level.", "The remaining notes are on the crystal's structure and ground state.", "Another structure of this formula, one built by analogy with a form of TbS₂, in space group P2_1/c, lies 70 meV per atom below the crystal."]}, "run_times": {"this_property": ["Our DFT code, r²SCAN single point with density of states (6 atoms, 405 k-points, 2,601-point k-mesh for the density of states): 21 s on 4 vCPUs (AMD EPYC)."]}}